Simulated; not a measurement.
{"formula": "Tl2ZnCoF6", "space_group": "Fm-3m", "property": "electric field gradients and quadrupole couplings", "method": {"name": "r²SCAN+U (U = 2.3 eV on Co)", "program": "dft", "known_error": "In our tests on 74 crystals, none a known magnet or with a U, 83 quadrupole couplings lay typically 10% from the measured ones, but small ones can be far off, and in four salts with nearly degenerate d orbitals Fe's Mössbauer splittings were mostly 1.6 to 3 times too large."}, "notes": ["The gradients are for atoms at rest. Vzz is the tensor's principal value of largest size. A coupling is the size of eQVzz/h, for the isotope's tabulated quadrupole moment Q (Stone, IAEA, INDC(NDS)-0833, 2021).", "Spin–orbit coupling is left out, which can move the gradients at and beside Tl. In our tests it moved some heavy elements' by next to nothing, and Bi's in Bi₂Se₃ by over half.", "We haven't compared a gradient at Tl with measurement, so the known error doesn't cover it.", "The gradients are those of the magnetic state, whose order, uneven filling of the orbitals or slight distortion can give a site a gradient or an asymmetry that the structure's symmetry forbids. Where it makes a site's atoms differ, the largest is given. An NQR line leaves out the hyperfine field of that order, which would split it.", "The remaining notes are on the crystal's structure and ground state.", "In our tests on five chlorides and bromides, the gap in r²SCAN with a U was up to 1.5 eV too narrow. We have tested no fluoride, whose gap may be several eV too narrow.", "r²SCAN+U can choose the wrong magnetic order, or give one to a crystal that really has none.", "With a U, an order of the d orbitals can distort a crystal far more than it really does."], "caution": "The crystal's structure or ground state is in some doubt; see the notes after the results.", "structure": {"cell": {"a": 8.259}, "sites": [["Tl", "8c", 0.25, 0.25, 0.25], ["Zn", "4a", 0, 0, 0], ["Co", "4b", 0.5, 0.5, 0.5], ["F", "24e", 0.2491, 0, 0]], "relaxed_in": "r²SCAN+U (U = 2.3 eV on Co)", "starting_structure": "a calculated one from the Alexandria database"}, "values": {"sites": {"Tl": {"Vzz_1e21_V_per_m2": 0.023, "asymmetry": 0.31}, "Zn": {"Vzz_1e21_V_per_m2": -0.134, "asymmetry": 0.07, "isotope": "67Zn", "quadrupole_coupling_size_MHz": 0.394, "highest_NQR_line_MHz": 0.118}, "Co": {"Vzz_1e21_V_per_m2": 8.84, "asymmetry": 0.0, "isotope": "59Co", "quadrupole_coupling_size_MHz": 89.8, "highest_NQR_line_MHz": 19.2}, "F": {"Vzz_1e21_V_per_m2": 9.08, "asymmetry": 0.08, "Vzz_axis": "along ⟨100⟩ (along its bonds to Co and Zn)"}}}, "ground_state": {"method": "r²SCAN+U", "program": "dft", "energy_above_hull_meV_per_atom": 2, "magnetic_order": "antiferromagnetic"}, "notes_on_the_results": {"notes": ["Among the atoms of F, Vzz lies along 3 different directions.", "By Löwdin's projections, F's p orbital along the axis of Vzz holds 1.85 electrons, and the two across it 1.92 each on average. These counts move charge from anions to cations, so they compare only between sites with like neighbours, and to about 0.03 electron. In our tests an imbalance of under 0.2 electron followed the gradient poorly.", "The remaining notes are on the crystal's structure and ground state.", "The crystal's relaxation began in space group I4/mmm with 10 atoms in the primitive cell, and ended within 0.03 Å of the higher symmetry of space group Fm-3m.", "The electrons with a U may settle in several states, and this is the lowest that a search found in this cell."]}, "run_times": {"this_property": ["r²SCAN+U single point with electric field gradients (20 atoms, 216 k-points, spin-polarised): 69 s on 16 vCPUs (Intel Xeon).", "r²SCAN+U single point (20 atoms, 216 k-points, spin-polarised): 76 s on 16 vCPUs (Intel Xeon).", "Together these used 39 vCPU-minutes."]}}